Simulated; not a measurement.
{"formula": "C4H8MgN2O8S", "space_group": "P-1", "property": "refractive index and optical absorption", "method": {"name": "r²SCAN+rVV10 by independent particles, moved to HSE06's gap, without excitons, local fields, phonons or spin–orbit coupling", "program": "dft", "known_error": "In our tests on three crystals of molecules or rare-gas atoms the refractive index was 6 to 9% too high, partly because their relaxed cells are denser than the measured ones."}, "notes": ["Local fields, which are strong in a molecule or a molecular ion, would lower the index most along its bonds, and can halve the birefringence, though they hardly changed a carbonate's.", "The onsets rest on HSE06's gap, which is too narrow in such crystals, and leave out excitons, which lower a real edge and so take back much of that error, or reverse it. In our two tests, that gap lay 0.3 and 0.4 eV above the measured edge of absorption.", "The remaining notes are on the crystal's structure and ground state.", "In a crystal of molecules, the gap in r²SCAN+rVV10 was typically 35 to 45% narrower than by G₀W₀ in our tests."], "structure": {"cell": {"a": 7.834, "b": 7.904, "c": 9.151, "alpha": 104.35, "beta": 90.48, "gamma": 117.18}, "sites": [["N", "2i", -0.0034, 0.2382, 0.4971], ["N", "2i", 0.3084, 0.7491, 0.4663], ["H", "2i", 0.0126, 0.199, 0.1004], ["H", "2i", 0.1954, 0.413, 0.1492], ["H", "2i", 0.2498, 0.2644, 0.4638], ["H", "2i", 0.2478, 0.1098, 0.879], ["H", "2i", 0.38, 0.4912, 0.784], ["H", "2i", 0.3781, 0.0178, 0.9031], ["H", "2i", 0.3991, 0.6357, 0.9416], ["H", "2i", 0.4515, 0.2622, 0.4754], ["Mg", "2i", 0.3014, 0.1445, 0.1767], ["C", "2i", 0.0596, 0.7846, 0.3699], ["C", "2i", 0.0533, 0.18, 0.7407], ["C", "2i", 0.2357, 0.7769, 0.3486], ["C", "2i", 0.3361, 0.7935, 0.2084], ["O", "2i", 0.0405, 0.8996, 0.1625], ["O", "2i", 0.1337, 0.2824, 0.1693], ["O", "2i", 0.2282, 0.2292, 0.7318], ["O", "2i", 0.2685, 0.0348, 0.9419], ["O", "2i", 0.325, 0.6387, 0.1222], ["O", "2i", 0.3528, 0.2583, 0.4076], ["O", "2i", 0.4262, 0.9642, 0.1896], ["O", "2i", 0.4364, 0.6319, 0.839], ["S", "2i", 0.1639, 0.7382, 0.5962]], "relaxed_in": "r²SCAN+rVV10", "starting_structure": "a calculated one from the Materials Cloud three-dimensional crystals database, as copied in the data set Massive Atomic Diversity"}, "values": {"refractive_index_at_long_wavelengths": 1.66, "electronic_permittivity": 2.76, "refractive_index_at_589_nm": 1.69, "refractive_index_at_589_nm_by_polarisation": {"at 40° from b": 1.55, "along a": 1.7, "at 14° from c": 1.82}, "birefringence_at_long_wavelengths": 0.24, "birefringence_at_589_nm": 0.275, "abbe_number": 28, "onset_of_direct_absorption_at_1_per_μm_eV": 4.56, "onset_above_band_gap_eV": 0.02, "onset_of_direct_absorption_at_10_per_μm_eV": 4.61, "direct_absorption_at_589_nm_per_μm": 0, "efficiency_of_an_ideal_solar_cell_0.5_μm_thick_by_direct_absorption_percent": 0.0}, "ground_state": {"method": "r²SCAN+rVV10", "program": "dft", "energy_above_hull_meV_per_atom": 133, "magnetic_order": "none"}, "notes_on_the_results": {"notes": ["Every transition is moved up by 0.96 eV, which makes the least direct gap 4.56 eV, as in HSE06. That is also its band gap, to within 0.02 eV.", "The transition across r²SCAN+rVV10's least direct gap, at Γ, is forbidden or nearly so: its Kane energy 2|p|²/m is under 0.01 eV. The first transition at that point whose mean Kane energy is 1 eV or more lies 2.01 eV higher. But absorption is strong just above that gap, so the transition across the least direct gap doesn't describe the edge.", "Some polarisation reaches 1 per μm at 4.56 eV, and each has done so by 4.85 eV. But they don't all reach it at once until 5.31 eV.", "Up to 12 eV, the mean ε₂, smoothed by 0.1 eV, has 8 peaks, of which the lowest in energy and the most prominent are 2.5 at 4.8 eV, 2.3 at 6.7 eV, 1.9 at 8.0 eV and 1.8 at 9.3 eV."]}, "run_times": {"this_property": ["HSE06 single point with band energies (48 atoms, 12 k-points, bands at 6 k-points): 66 s on 16 vCPUs (Intel Xeon).", "r²SCAN+rVV10 single point with independent-particle optics (48 atoms, 48 k-points, 215 bands, k·p interpolation between the k-points): 75 s on 16 vCPUs (Intel Xeon).", "r²SCAN+rVV10 single point with independent-particle optics (48 atoms, 48 k-points, 1 k-point for the optics, 73 empty bands): 60 s on 16 vCPUs (Intel Xeon).", "Together these used 54 vCPU-minutes."]}}